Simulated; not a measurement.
{"formula": "Ag2Nb3TeSe6", "space_group": "Amm2", "property": "orbital make-up of the electronic states", "method": {"name": "r²SCAN, with Löwdin's projections of the states", "program": "our DFT code", "known_error": "In our tests on 61 crystals, our DFT code and VASP agreed within 0.05 eV on a centre and 1 point on a share nine times in ten, but another choice of orbitals often changes a share by 10 to 60% of itself, and typically moves a centre by 0.1 eV, or by 0.3 for an early metal's d and 0.7 for a metal's p."}, "notes": ["Our DFT code projects the states on free atoms' orbitals, made orthogonal by Löwdin's method, and our own script averages over energy, so counts and shares are approximate.", "A shell's centre is the mean energy of the middle 80% of its filled states, over all its element's atoms, and its marks are the means around their 10% and 90% points. Its count includes its share of the bonds, so a formally empty shell has one too.", "Energies are from the Fermi level, and states are counted down to −12 eV, or −17 for Nb 4d, Te 5s, Te 5p and Se 4p. A shell may have gaps between its marks, so its centre is a mean and needn't be a level. Weight in a distant band can pull a mark far out, and the centre too.", "Densities of states are of both spins, and are converged to about 5%, except beside narrow peaks and in dips. Those at the Fermi level are averaged over about 0.1 eV, so beside a steep edge they take in its tail.", "The rest of the states lies in shells that aren't named, such as most elements' outer s, or in no orbital, as between the atoms. Most metals' empty p shells aren't projected on, so their neighbours' counts and shares take in part of that weight.", "These states are calculated without spin–orbit coupling, which would split Se 4p and Te 5p."], "structure": {"cell": {"a": 8.651, "b": 10.362, "c": 6.003}, "sites": [["Ag", "4d", 0, 0.1656, 0], ["Nb", "2b", 0.5, 0, 0.0576], ["Nb", "4e", 0.5, 0.1709, 0.5702], ["Te", "2a", 0, 0, 0.3895], ["Se", "4c", 0.3179, 0, 0.3976], ["Se", "8f", 0.3039, 0.1668, 0.9]], "relaxed_in": "r²SCAN", "starting_structure": "a calculated one, made by putting other elements into a structure from the Materials Project or the Crystallography Open Database and relaxing it with the learned potential PET-OMat"}, "values": {"filled_shells": {"Ag 4d": {"electrons_per_atom": 9.9, "centre_eV": -3.85, "lower_mark_eV": -4.7, "upper_mark_eV": -2.7}, "Nb 4d": {"electrons_per_atom": 4.2, "centre_eV": -2.55, "lower_mark_eV": null, "upper_mark_eV": -0.2}, "Te 5s": {"electrons_per_atom": 1.9, "centre_eV": -10.96, "lower_mark_eV": -13.0, "upper_mark_eV": -6.3}, "Te 5p": {"electrons_per_atom": 4.3, "centre_eV": -2.67, "lower_mark_eV": -5.5, "upper_mark_eV": -0.8}, "Se 4p": {"electrons_per_atom": 4.4, "centre_eV": -3.46, "lower_mark_eV": -5.5, "upper_mark_eV": -1.5}}, "states_at_the_fermi_level_per_eV_per_atom": 0.36, "mean_states_per_eV_per_atom_in_ranges_from_the_fermi_level": {"−1.5 to 0 eV": 0.5, "−0.3 to 0 eV": 0.64, "0 to 0.3 eV": 0.24, "0 to 1.5 eV": 0.11}, "shares_at_the_fermi_level_percent": {"Nb 4d": 70, "Se 4p": 16, "Te 5p": 5, "Ag 4d": 2, "Te 5s": 1, "the rest": 7}, "states_at_the_fermi_level_per_eV_per_atom_of_its_element": {"Ag 4d": 0.033, "Nb 4d": 1.0, "Te 5s": 0.037, "Te 5p": 0.21, "Se 4p": 0.12}}, "ground_state": {"method": "r²SCAN", "program": "our DFT code", "energy_above_hull_meV_per_atom": 33, "magnetic_order": "none"}, "notes_on_the_results": {"notes": ["Part of Nb 4d lies far down, among the s bands, which pull its lower mark down to −8.0 eV, so that isn't given as a value.", "Within 1.5 eV of the Fermi level the density of states, per eV and atom and averaged over about 0.1 eV, is highest (0.87) at −0.30 eV. It stays above half of that from −0.58 to −0.03 eV. Unaveraged, it is under 0.002, as in a gap or a very light band, from about +0.49 to +0.89 eV.", "The remaining notes are on the crystal's structure and ground state.", "The ground state's Fermi level lies about 0.5 eV below a gap of about 0.4 eV, with 1 hole between them for every 12 atoms."]}, "run_times": {"this_property": ["Our DFT code, r²SCAN single point with density of states (12 atoms, 196 k-points, 1,352-point k-mesh for the density of states): 73 s on 16 vCPUs (AMD EPYC)."]}}